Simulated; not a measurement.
{"formula": "Ba2RuO5", "space_group": "P4/mmm", "property": "magnetic ordering temperature, exchange couplings and magnons", "method": {"name": "r²SCAN linear response, with a classical Monte Carlo", "program": "The DFT code and UppASD 6.0.2"}, "notes": ["These values belong to the calculated collinear order, which may well not be the real one, and another order would have others.", "The spins are turned slightly, with all the electrons free to relax, and the energy is mapped on E = −Σ J e·e over pairs of unit vectors, so a positive J favours parallel spins.", "The Curie–Weiss temperature is much rougher than an ordering temperature, and can have the wrong sign where couplings compete.", "A coupling's neighbours are the number of such pairs that an atom of its first site has, on average.", "The remaining notes are on the crystal's structure and ground state.", "Without a U, r²SCAN can turn an insulating oxide or halide with moments into a metal.", "r²SCAN can give a metal moments that are too large, or that the real one lacks, and can choose the wrong order."], "caution": "Some of these results are doubtful; see the notes after them.", "values": {"neel_temperature_K": 79, "mean_field_temperature_K": 171, "curie_weiss_temperature_K": -25, "model_keeps_the_order": true, "magnon_bandwidth_meV": 52, "fastest_magnon_speed_km_per_s": 23, "slowest_magnon_speed_km_per_s": 7.8, "mean_spins_with_what_they_induce_μB": {"Ru": 1.87}, "chief_couplings": [{"pair": "Ru–Ru", "distance_Å": 3.84, "neighbours": 2, "spins": "opposed", "J_meV": -17.7}, {"pair": "Ru–Ru", "distance_Å": 5.88, "neighbours": 4, "spins": "opposed", "J_meV": 1.8}, {"pair": "Ru–Ru", "distance_Å": 7.03, "neighbours": 8, "spins": "parallel", "J_meV": 1.7}, {"pair": "Ru–Ru", "distance_Å": 7.69, "neighbours": 2, "spins": "parallel", "J_meV": 2.1}]}, "structure": {"cell": {"a": 5.884, "c": 3.845}, "sites": [["Ba", "2e", 0, 0.5, 0.5], ["Ru", "1a", 0, 0, 0], ["O", "1b", 0, 0, 0.5], ["O", "4j", 0.2277, 0.2277, 0]], "relaxed_in": "r²SCAN", "starting_structure": "a calculated one from the Open Quantum Materials Database"}, "ground_state": {"method": "r²SCAN", "program": "dft", "energy_above_hull_meV_per_atom": 72, "magnetic_order": "antiferromagnetic"}, "notes_on_the_results": {"notes": ["An oxide or a halide without a gap is often a false metal, whose couplings can be far from the real crystal's.", "In this calculation it is a metal.", "All of one atom's couplings add up to: Ru +44.2 meV. In such a sum each counts as positive where it favours this order. The model fades them out between 12 and 24 Å, and each sum is of the faded ones, though the chief couplings are given whole. In the model, parallel spins lie 25 meV per spin above this order, with the structure held.", "In the model this order is stable against every small turn, so no spiral, canting or other order lies lower.", "The magnons are from linear spin-wave theory without anisotropy. The higher magnons would be broadened by the electrons' spin flips.", "The response is on a k-mesh of 343 points, with a smearing of 0.1 eV.", "A metal's distant couplings converge slowly. In our test on 142 metals of up to 16 atoms, by the force theorem, a k-mesh 1.5 times as fine, with the couplings faded out by 36 Å, changed the mean-field temperature by a median 1%. It changed those stiffnesses and magnon speeds that we would give as values by a median 3%, and one in ten by over 14%, and it reversed the order's stability against small turns in 9 of the metals.", "The remaining notes are on the crystal's structure and ground state.", "The ground state leaves out spin–orbit coupling, which is strong on Ru, and can change or remove the moments, and with them the order and any gap."]}, "run_times": {"this_property": ["r²SCAN single point (16 atoms, 4×4×4 k-mesh, spin-polarised, light settings): 13 s on 4 vCPUs (AMD EPYC).", "r²SCAN single point with exchange couplings (16 atoms, 7×7×7 k-mesh, spin-polarised): 7.0 min on 8 vCPUs (Intel Xeon).", "UppASD, classical Heisenberg Monte Carlo temperature scan with the model's ground state and spin waves (2 spins and 420 couplings per cell, supercells of some thousands of spins): 6.4 min on 2 vCPUs (AMD EPYC).", "Together these used 69 vCPU-minutes."]}}